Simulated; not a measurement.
{"title": "On FeCl₂(10-14), one Fe atom takes 1 hfac in exchange for the surface's halide", "sort": "ligand exchange", "process": "A model of a step in thermal atomic layer etching. Materials and reagents are varied systematically, so this pair needn't be a known or workable etch.", "surface": "FeCl₂(10-14). The reacting atom is one of the top Fe atoms, chosen for its low coordination. It starts with 5 Cl as neighbours, of which no Cl is terminal.", "notation": "Each energy is that of its equation's right side less the left, so it's negative where energy is released. What isn't in square brackets is a gas. hfac is hexafluoroacetylacetonate.", "series": [{"series": "On chlorides, heavier halides and chlorinated surfaces, a metal atom takes 1 hfac in exchange for the surface's halide", "what_changes": "the surface", "here": "FeCl₂(10-14)"}, {"series": "On the (10-14) face of a dichloride of the CdCl₂ type, a metal atom takes 1 hfac in exchange for the surface's halide", "what_changes": "the compound", "here": "FeCl₂"}, {"series": "On FeCl₂(10-14), one Fe atom takes 1 of an anionic ligand in exchange for the surface's halide", "what_changes": "the ligand", "here": "hfac"}, {"series": "On FeCl₂(10-14), one Fe atom takes one hfac after another", "what_changes": "their number", "here": 1}], "method": {"slab": "The slab was cut from the crystal, at r²SCAN+rVV10's lattice, as a stoichiometric and nonpolar one whose ending the learned potential PET-MAD chose. Both its sides were relaxed in r²SCAN+rVV10 before its lowest atoms were held. Its ions start in high spin, all parallel. The searches for lower electronic states keep that order, and no Hubbard U is used. For this record DFT relaxed all but the 18 held atoms of the slab's 72 (Fe₂₄Cl₄₈), in a periodic cell of 12.71 by 12.71 Å at 68° (1.50 nm²) that is 27.5 Å high.", "dft": "Plane-wave PAW DFT in our DFT code, with a cutoff of 570 eV (around which the plane waves fade out), the Γ point alone, Gaussian smearing of 0.02 eV and a dipole correction. Each gas is one molecule in a box, at the same cutoff. Structures were converged on r²SCAN+rVV10's own forces, to 0.03 eV/Å unless a doubt says otherwise, by our optimiser, in which a learned potential only chooses the next point. Each energy is then a single point with a search for lower electronic states, magnetic ones included. The values in HSE06-D3(BJ), rev-vdW-DF2 and RPBE are such single points on r²SCAN+rVV10's structures, and not those methods' own minima or saddles. RPBE has no dispersion term, so can put a state that dispersion binds, as it does a large adsorbed molecule, far too high.", "search": "Each changed surface was searched with the potential PET-MAD-S 1.6, learned from r²SCAN without spin, with D3(BJ) added, in 144 to 480 relaxations from random starts, short hot dynamics, ligands placed anew and hops of anions. That potential was shown Mg in place of Fe, and Zn for the reacting atom. The lowest forms were then annealed and ranked again by a second learned potential, for further starts. Only forms in which every ligand is whole and bonded to the reacting atom, and no other metal atom has moved by over 1.6 Å, were counted. Those counts include a deeper search, from new starts and with more moves of anions, for the surface without its Fe atom and 2 Cl. The vacancy was also searched without the limit on moves, which gained 0.1 eV at most. Molecules' shapes and spins were searched with the learned potential OrbMol-v2. DFT relaxed the lowest one or few of each, and its own lowest is given. A lower form may exist.", "crystal": "The bulk crystal is FeCl₂ in the space group C2/m, relaxed in r²SCAN+rVV10, with a 7×7×7 mesh of k-points. It starts as a ferromagnet, and its largest moment in μB ends at 3.7 in HSE06-D3(BJ), 3.6 in RPBE, 3.5 in rev-vdW-DF2 and 3.6 in r²SCAN+rVV10."}, "known_errors": ["This sort missed our check against the temperatures at which chlorosilanes and TiCl₄ begin to etch fluoride powders, which tests only an order. Over 17 cases, the energy of an atom's whole removal from one flat face in r²SCAN+rVV10 put 28 of 38 like pairs (74%) in the measured order, where the mark was 75% and chance gives 50%. Those cases rest on seven slabs, and no other ligand or sort of surface was tested.", "A search with twice the effort and another seed led DFT to a form of one of the changed surfaces over 0.1 eV lower in 11 of 46 repeated cases (by up to 1.33 eV). Those repeats were made without any deeper search. On halides, slabs with 1.5 to 2.1 times the atoms changed 12 cases' energies by 0.076 eV on average (2.1% of their mean size), and by at most 0.22. VASP, on the same structures and where it found the same total moments, changed 26 cases' energies by 0.035 eV on average (1.3% of their mean size), and by at most 0.18. A finer k-mesh changed 24 cases' energies by 0.007 eV on average (0.2% of their mean size), and by at most 0.08.", "With two or more ligands on the atom, one search alone can miss a far lower form. ", "Molecules and crystals passed our check of the changes between like cases, against measured or tabulated enthalpies, which include the vibrations that these energies lack. r²SCAN+rVV10's mean errors, with their shares of the enthalpies' mean size, were 0.17 eV (5%) for 19 sublimations of halides, 0.10 eV (9%) for 13 gaseous dimers and adducts, 0.31 eV (33%) for 9 gas reactions that each exchange two to four F for Cl (half of it from InF₃ alone) and 0.33 eV (35%) for 4 reactions that form gaseous acetylacetonates. In the first two groups its values mostly lie above the enthalpies. On r²SCAN+rVV10's structures the four shares were 4, 8, 50 and 52% in HSE06-D3(BJ); 11, 10, 39 and 46% in rev-vdW-DF2; 43, 42, 41 and 53% in RPBE; 4, 5, 35 and 24% in ωB97M-V.", "Energies are electronic ones, extrapolated to no smearing, with no zero-point, thermal or entropy terms and no spin–orbit coupling. They hold for this slab and coverage, and the slab's size wasn't varied for this case.", "These are differences between minima. No barrier was calculated, nor any decomposition of the ligands, and each gas is the one written molecule, though some would condense or form larger ones."], "doubts": ["Some of these results are doubtful; see the notes after them."], "values": [{"quantity": "energy to take up the last ligand from its acid", "definition": "[the starting surface] + Hhfac → [the surface with 1 hfac on its Fe atom and 1 Cl fewer] + HCl", "eV": {"r²SCAN+rVV10": 0.2, "HSE06-D3(BJ)": 0.45, "rev-vdW-DF2": 0.39, "RPBE": 0.86}, "agreement": "The 3 methods with dispersion agree on the sign, and span 0.25 eV, or 125% of r²SCAN+rVV10's value. RPBE, without dispersion, has the same sign as r²SCAN+rVV10."}, {"quantity": "energy for the atom to leave with its ligands", "definition": "[the surface with 1 hfac on its Fe atom and 1 Cl fewer] → [the surface without its Fe atom and 2 Cl] + FeCl(hfac)", "eV": {"r²SCAN+rVV10": 1.77, "HSE06-D3(BJ)": 2.83, "rev-vdW-DF2": 0.74, "RPBE": -0.85}, "agreement": "The 3 methods with dispersion agree on the sign, and span 2.09 eV, or 118% of r²SCAN+rVV10's value. RPBE, without dispersion, has the opposite sign to r²SCAN+rVV10."}, {"quantity": "energy for the atom to leave as its plain halide", "definition": "[the starting surface] → [the surface without its Fe atom and 2 Cl] + FeCl₂", "eV": {"r²SCAN+rVV10": 2.41, "HSE06-D3(BJ)": 3.52, "rev-vdW-DF2": 1.51, "RPBE": 0.19}, "agreement": "The 3 methods with dispersion agree on the sign, and span 2.01 eV, or 83% of r²SCAN+rVV10's value. RPBE, without dispersion, has the same sign as r²SCAN+rVV10."}, {"quantity": "energy of the whole removal from this site", "definition": "[the starting surface] + Hhfac → [the surface without its Fe atom and 2 Cl] + FeCl(hfac) + HCl", "eV": {"r²SCAN+rVV10": 1.97, "HSE06-D3(BJ)": 3.29, "rev-vdW-DF2": 1.13, "RPBE": 0.01}, "agreement": "The 3 methods with dispersion agree on the sign, and span 2.16 eV, or 110% of r²SCAN+rVV10's value."}, {"quantity": "energy of the whole removal from the bulk crystal", "definition": "[one Fe atom's share of the bulk crystal] + Hhfac → FeCl(hfac) + HCl", "eV": {"r²SCAN+rVV10": 1.71, "HSE06-D3(BJ)": 1.99, "rev-vdW-DF2": 1.5, "RPBE": 0.5}, "agreement": "The 3 methods with dispersion agree on the sign, and span 0.49 eV, or 29% of r²SCAN+rVV10's value. RPBE, without dispersion, has the same sign as r²SCAN+rVV10."}], "notes": ["In RPBE and rev-vdW-DF2 a slab has next to no gap where r²SCAN+rVV10 gives it one, so those values are less sure.", "HSE06-D3(BJ)'s values are less sure, since the program warned of the starting surface, the surface with 1 hfac on its Fe atom and 1 Cl fewer and the surface without its Fe atom and 2 Cl (dispersion reference change).", "D3's coefficients for Fe switch near these structures, by a step of about 0.15 eV for each such atom, so HSE06-D3(BJ)'s values, and any that build on them, are less sure."], "states": {"about": "All of these are r²SCAN+rVV10's, unless a key names another method. An atom's number is its place in the cell, and a bonded neighbour is any atom within about 1.3 times the sum of the covalent radii. Atoms' moments are Hirshfeld's. A slab's gap and edges are those of the whole thin slab at its k-points, surface states and underside included, so they aren't the material's own. Where a molecule has no bound empty level, its LUMO is a state of its box. The dipole is the whole cell's, and is positive where its positive end is on top. Numbers differ from state to state. Positions are those of the reacting atom, its ligands and their bonded neighbours, or of the atoms around a vacancy, with the vacuum along +z.", "each": [{"state": "the starting surface", "formula": "Fe₂₄Cl₄₈", "bonded_neighbours_Å": {"Fe22": "Cl62 2.31, Cl58 2.39, Cl61 2.39, Cl59 2.41, Cl60 2.60"}, "bonds_that_tie_it_to_the_surface_Å": {"Fe22": [2.31, 2.39, 2.39, 2.41, 2.6]}, "bader_charges_e": {"Fe22": 1.3}, "moments_muB": {"cell": 96.0, "Fe22": 3.62, "sizes on the other Fe": "3.60 to 3.62"}, "gap_eV": {"r²SCAN+rVV10": 0.73, "HSE06-D3(BJ)": 3.29}, "band_edges_from_the_vacuum_eV": {"r²SCAN+rVV10": {"highest_filled": -5.53, "lowest_empty": -4.8}, "HSE06-D3(BJ)": {"highest_filled": -7.01, "lowest_empty": -3.72}}, "dipole_e_Å": 0.0, "positions_Å": "Fe22 0.01 0.09 13.73; Cl58 -0.02 -0.10 11.35; Cl59 2.34 -0.48 13.88; Cl60 -0.56 -2.44 13.88; Cl61 0.69 2.32 14.27; Cl62 -2.22 0.36 14.27"}, {"state": "the surface with 1 hfac on its Fe atom and 1 Cl fewer", "formula": "Fe₂₄C₅HO₂Cl₄₇F₆", "other_starts_relaxed_by_dft_lie_higher_by_eV": [0.0, 0.0, 0.29], "bonded_neighbours_Å": {"Fe22": "O84 1.97, O72 2.11, Cl61 2.46, Cl59 2.49, Cl58 2.50, Cl60 2.51"}, "bonds_that_tie_it_to_the_surface_Å": {"Fe22": [2.46, 2.49, 2.5, 2.51]}, "ligands'_bonds_to_metal_atoms_Å": ["hfac: O72–Fe14 2.24, O72–Fe22 2.11, O84–Fe22 1.97"], "rise_from_its_starting_place_Å": 0.44, "bader_charges_e": {"Fe22": 1.44, "O72": -1.24, "O84": -1.19, "sum over the ligands": -0.83}, "moments_muB": {"cell": 96.0, "Fe22": 3.67, "sizes on the other Fe": "3.59 to 3.63"}, "gap_eV": {"r²SCAN+rVV10": 0.72, "HSE06-D3(BJ)": 2.81}, "band_edges_from_the_vacuum_eV": {"r²SCAN+rVV10": {"highest_filled": -5.49, "lowest_empty": -4.78}, "HSE06-D3(BJ)": {"highest_filled": -6.75, "lowest_empty": -3.94}}, "dipole_e_Å": 0.0, "positions_Å": "Fe14 -2.78 -2.01 13.86; Fe22 0.12 -0.27 14.17; Cl58 -0.04 -0.18 11.68; Cl59 2.57 -0.56 13.84; Cl60 -0.52 -2.69 13.96; Cl61 0.64 2.13 14.25; O72 -1.90 -0.14 14.75; C73 -2.22 0.38 15.89; C74 -3.66 0.88 16.05; F75 -4.35 0.07 16.86; F76 -4.28 0.95 14.88; F77 -3.67 2.11 16.60; C78 -1.41 0.53 16.99; C79 -0.09 0.07 17.03; C80 0.74 0.23 18.32; F81 1.28 -0.94 18.68; F82 0.01 0.68 19.34; F83 1.74 1.09 18.10; O84 0.54 -0.47 16.09; H85 -1.82 1.01 17.87"}, {"state": "Hhfac", "formula": "C₅H₂O₂F₆", "bonded_neighbours_Å": {"H1": "O14 1.01"}, "bader_charges_e": {"H1": 0.65, "O14": -1.16}}, {"state": "HCl", "formula": "HCl", "bonded_neighbours_Å": {"H1": "Cl2 1.28"}, "bader_charges_e": {"H1": 0.29, "Cl2": -0.29}}, {"state": "the surface without its Fe atom and 2 Cl", "formula": "Fe₂₃Cl₄₆", "other_starts_relaxed_by_dft_lie_higher_by_eV": [0.99], "bonded_neighbours_Å": {"Cl57": "Fe23 2.36, Fe22 2.37", "Cl58": "Fe21 2.25, Fe22 2.45", "Cl59": "Fe14 2.23, Fe23 2.47", "Fe22": "Cl57 2.37, Cl58 2.45, Cl51 2.47, Cl47 2.47, Cl56 2.51, Cl45 2.57", "Fe23": "Cl57 2.36, Cl54 2.46, Cl51 2.47, Cl59 2.47, Cl43 2.53, Cl49 2.56", "Fe21": "Cl58 2.25, Cl63 2.27, Cl56 2.31, Cl55 2.32", "Fe14": "Cl59 2.23, Cl60 2.28, Cl43 2.31, Cl44 2.35"}, "moments_muB": {"cell": 92.0, "sizes on the other Fe": "3.52 to 3.66"}, "gap_eV": {"r²SCAN+rVV10": 0.65, "HSE06-D3(BJ)": 3.09}, "dipole_e_Å": 0.1, "positions_Å": "Fe14 1.84 9.20 13.54; Fe21 8.32 13.50 13.52; Fe22 7.15 11.31 11.53; Fe23 4.30 9.38 11.49; Cl57 4.81 11.68 11.45; Cl58 7.26 11.57 13.97; Cl59 4.03 9.35 13.95"}, {"state": "FeCl(hfac)", "formula": "FeC₅HO₂ClF₆", "other_starts_relaxed_by_dft_lie_higher_by_eV": [0.0], "bonded_neighbours_Å": {"Fe1": "O3 1.90, O15 1.90, Cl2 2.12"}, "bader_charges_e": {"Fe1": 1.42, "Cl2": -0.61, "O3": -1.19, "O15": -1.19}, "moments_muB": {"molecule": 4.0, "Fe1": 3.67, "Cl2": 0.2}, "homo_lumo_gap_eV": {"r²SCAN+rVV10": 1.58, "HSE06-D3(BJ)": 3.39}, "positions_Å": "Fe1 8.83 11.05 10.61; Cl2 9.07 12.69 11.93; O3 8.05 9.32 10.78; C4 7.99 8.42 9.88; C5 7.30 7.14 10.35; F6 7.98 6.60 11.37; F7 6.06 7.41 10.78; F8 7.22 6.22 9.38; C9 8.47 8.52 8.58; C10 9.10 9.67 8.13; C11 9.62 9.74 6.69; F12 9.04 10.75 6.04; F13 9.39 8.61 6.01; F14 10.94 9.96 6.69; O15 9.31 10.73 8.79; H16 8.35 7.68 7.91"}, {"state": "FeCl₂", "formula": "FeCl₂", "bonded_neighbours_Å": {"Fe1": "Cl2 2.11, Cl3 2.11"}, "bader_charges_e": {"Fe1": 1.21, "Cl3": -0.6}, "moments_muB": {"molecule": 4.0, "Fe1": 3.66, "Cl2": 0.17, "Cl3": 0.17}}]}, "notes_on_the_results": {"doubts": ["In the surface without its Fe atom and 2 Cl two Fe atoms are only 2.65 Å apart, against 3.41 at the start, so they may have bonded.", "Against the bulk crystal the vacancy costs 0.25 eV in r²SCAN+rVV10 but 1.29 in HSE06-D3(BJ), so its form may be peculiar to the former."]}, "run_times": ["r²SCAN+rVV10 relaxation in our DFT code, with the learned potential PET-MAD choosing the steps, 9 runs (69 to 85 atoms): 390 to 2,971 s each on 16 vCPUs (AMD EPYC, Intel Xeon).", "r²SCAN+rVV10 single point in our DFT code, with a search for lower electronic states, 9 runs (69 to 85 atoms): 267 to 695 s each on 16 vCPUs (AMD EPYC, Intel Xeon).", "search for low forms with the learned potential PET-MAD and D3(BJ), 5 runs (69 to 85 atoms): 476 to 1,119 s each on 16 vCPUs (AMD EPYC, Intel Xeon).", "search for low forms with the learned potential PET-MAD and D3(BJ) (72 atoms): 801 s on 32 vCPUs (Intel Xeon).", "rev-vdW-DF2 single point in our DFT code, with a search for lower electronic states, 4 runs (69 to 85 atoms): 114 to 348 s each on 16 vCPUs (AMD EPYC).", "RPBE single point in our DFT code, with a search for lower electronic states, 4 runs (69 to 85 atoms): 156 to 232 s each on 16 vCPUs (AMD EPYC).", "HSE06-D3(BJ) single point in our DFT code, with a search for lower electronic states, 3 runs (69 to 72 atoms): 55 to 69 s each on one H200.", "anneals by molecular dynamics, and relaxations with a learned potential, and not DFT, 3 runs (69 to 85 atoms): 86 to 119 s each on one shared H100.", "HSE06-D3(BJ) single point in our DFT code, with a search for lower electronic states (85 atoms): 3,677 s on 16 vCPUs (Intel Xeon).", "search for a molecule's low forms with the learned potential OrbMol-v2, 4 runs (2 to 16 atoms): 9 to 184 s each on 8 vCPUs (AMD EPYC).", "r²SCAN+rVV10 relaxation of a molecule in our DFT code, with the learned potential OrbMol-v2 choosing the steps, 5 runs (2 to 16 atoms): 13 to 541 s each on 16 vCPUs (AMD EPYC, Intel Xeon).", "r²SCAN+rVV10 single point of a molecule in our DFT code, with a search for lower electronic states, 3 runs (15 to 16 atoms): 29 to 256 s each on 16 vCPUs (AMD EPYC, AMD EPYC 9755, Intel Xeon).", "rev-vdW-DF2 single point of a molecule in our DFT code, with a search for lower electronic states, 2 runs (15 to 16 atoms): 20 to 130 s each on 16 vCPUs (AMD EPYC, Intel Xeon).", "RPBE single point of a molecule in our DFT code, with a search for lower electronic states, 2 runs (15 to 16 atoms): 13 to 65 s each on 16 vCPUs (AMD EPYC, Intel Xeon).", "HSE06-D3(BJ) single point of a molecule in our DFT code, with a search for lower electronic states, 2 runs (3 to 15 atoms): 13 to 19 s each on one H200.", "ωB97M-V single point of a molecule in our DFT code, with a search for lower electronic states (15 atoms): 22 s on one H200.", "r²SCAN+rVV10 single point of a molecule in our DFT code, with a search for lower electronic states, 2 runs (2 to 3 atoms): 37 to 71 s each on 8 vCPUs (AMD EPYC).", "rev-vdW-DF2 single point of a molecule in our DFT code, with a search for lower electronic states, 2 runs (2 to 3 atoms): 21 to 40 s each on 8 vCPUs (AMD EPYC).", "RPBE single point of a molecule in our DFT code, with a search for lower electronic states, 2 runs (2 to 3 atoms): 9 to 18 s each on 8 vCPUs (AMD EPYC).", "HSE06-D3(BJ) single point of a molecule in our DFT code, with a search for lower electronic states (2 atoms): 17 s on 8 vCPUs (AMD EPYC).", "ωB97M-V single point of a molecule in our DFT code, with a search for lower electronic states (2 atoms): 60 s on 8 vCPUs (AMD EPYC).", "HSE06-D3(BJ) single point of a molecule in our DFT code, with a search for lower electronic states (16 atoms): 264 s on 16 vCPUs (Intel Xeon).", "a run of our DFT code that needed more memory (16 atoms): 252 s on 16 vCPUs (AMD EPYC).", "ωB97M-V single point of a molecule in our DFT code, with a search for lower electronic states, 2 runs (3 to 16 atoms): 23 to 56 s each on one H100.", "r²SCAN+rVV10 single point of the bulk crystal in our DFT code, with a search for lower electronic states (3 atoms): 26 s on 16 vCPUs (AMD EPYC).", "rev-vdW-DF2 single point of the bulk crystal in our DFT code, with a search for lower electronic states (3 atoms): 12 s on 16 vCPUs (AMD EPYC).", "RPBE single point of the bulk crystal in our DFT code, with a search for lower electronic states (3 atoms): 18 s on 16 vCPUs (AMD EPYC).", "HSE06-D3(BJ) single point of the bulk crystal in our DFT code, with a search for lower electronic states (3 atoms): 410 s on 16 vCPUs (AMD EPYC)."]}